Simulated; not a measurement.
{"formula": "Cs5Nb2S4Br9", "space_group": "Immm", "property": "large polarons", "method": {"name": "r²SCAN+rVV10, by Fröhlich's model and Feynman's solution of it, from the band masses, the Born charges and the vibrations at Γ, with the response to a field in r²SCAN", "program": "dft", "known_error": "In our tests on six simple semiconductors and halides, the electrons' coupling lay within 20% of the value that follows from measurements in five (listed by Devreese, arXiv:cond-mat/0004497) and was half of it in CuCl (whose measured phonon we took from memory), and holes, edges of d or f bands and compounds of Pb, Bi or Po weren't tested."}, "notes": ["Spin–orbit coupling is left out. Where an edge is made of the levels of Br, other than s levels, it can change that carrier's mass severalfold, and the other values change with the mass.", "Masses are in electron masses, at the polar phonons' energy from each band edge, and α is the Fröhlich coupling. The model leaves out short-range forces, which can trap a carrier whatever its α.", "Here k is in the reciprocal vectors of the cell that is given.", "The remaining notes are on the crystal's structure and ground state.", "The gap in r²SCAN+rVV10 is typically 20 to 30% too narrow, by our tests."], "caution": "Some of these results are doubtful; see the notes after them.", "values": {"electron_frohlich_coupling": null, "electron_polaron_binding_meV": null, "electron_polaron_mass_m_e": null, "hole_frohlich_coupling": null, "hole_polaron_binding_meV": null, "hole_polaron_mass_m_e": null, "mean_longitudinal_polar_phonon_meV": null}, "structure": {"cell": {"a": 7.421, "b": 10.999, "c": 16.465}, "sites": [["Cs", "2a", 0, 0, 0], ["Cs", "8l", 0, 0.2754, 0.3409], ["Nb", "4j", 0.5, 0, 0.4122], ["S", "8n", 0.2389, 0.4085, 0], ["Br", "2b", 0, 0.5, 0.5], ["Br", "8l", 0, 0.2525, 0.1282], ["Br", "8m", 0.2547, 0, 0.2914]], "relaxed_in": "r²SCAN+rVV10", "starting_structure": "a calculated one from the Materials Project"}, "ground_state": {"method": "r²SCAN+rVV10", "program": "dft", "energy_above_hull_meV_per_atom": 0, "magnetic_order": "none"}, "notes_on_the_results": {"notes": ["A polar vibration is so soft that the coupling depends on small errors in the forces. The lowest polar one lies at 22 cm⁻¹, and its kinetic energy is 59% Cs and 37% Br. Adding (2.5 meV)² to the square of each vibration's energy changes the coupling by more than our limit of 8%.", "ε∞ is 3.44 and ε₀ is 5.86, and 1/ε∞ − 1/ε₀, as a mean over directions, is 0.120. The longitudinal polar modes that screen most lie between 7 and 24 meV. One mean stands for them only roughly. Of all this, only ε∞ counts as a value.", "Electrons, at the zone-boundary point k = (0.5, 0.5, 0): the conductivity mass is 2.1, and α uses ⟨√m⟩² = 8.0. Summed over the polar modes, α is 10.88, and with a mean phonon of 13 meV the length √(ħ/2mω) is 6.0 Å. The polaron is bound by 204 meV, and its mass is 300. By direction and band, the masses run from about 1.7 to 140 or more, so one mass stands for them only roughly. The polaron's binding and mass are unsure, since so strongly coupled a carrier may well trap itself and hop, which a large polaron's model doesn't describe. Another valley at the zone-boundary point k = (0, 0, 1), 0.07 eV further from the gap, is left out. None of these numbers for the electrons counts as a value, since they rest on that soft vibration, and since in some directions their band turns back short of the energy at which its mass is fitted, which can make the conductivity mass several times too light.", "Holes, at the zone-boundary point k = (0.5, 0.5, 0): the conductivity mass is 2.9, and α uses ⟨√m⟩² = 8.7. Summed over the polar modes, α is 11.22, and with a mean phonon of 13 meV the length √(ħ/2mω) is 5.7 Å. The polaron is bound by 218 meV, and its mass is 12000. With the band's anisotropy, the coupling is taken to add to the polaron's mass as α = 22.10 would in a round band. By direction and band, the masses run from about 1.0 to 130 or more, so one mass stands for them only roughly. The polaron's binding and mass are unsure, since so strongly coupled a carrier may well trap itself and hop, which a large polaron's model doesn't describe. None of these numbers for the holes counts as a value, since they rest on that soft vibration."]}, "run_times": {"this_property": ["r²SCAN+rVV10 finite-difference Γ-point phonons with their ground state (20 atoms, 24 k-points): 1.9 min on 16 vCPUs (AMD EPYC).", "r²SCAN DFPT permittivity and Born charges with their ground state (20 atoms, 24 k-points, further k-points of its own for the field's response): 22 s on 16 vCPUs (AMD EPYC).", "r²SCAN+rVV10 single point with band energies (20 atoms, 16 k-points, bands at 91 k-points): 24 s on 16 vCPUs (AMD EPYC).", "r²SCAN+rVV10 single point with band energies, 3 runs (20 atoms, 16 k-points, bands at 4 k-points): 15 to 18 s each on 4 vCPUs (AMD EPYC), summing to 51 s.", "Together these used 46 vCPU-minutes."]}}